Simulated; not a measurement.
{"formula": "Ta3N5", "space_group": "Cmcm", "property": "a dopant's or impurity's charge states, levels and formation energy", "of": {"defect": "Se on N's site", "site": ["N", "8f", 0, 0.047, 0.1187]}, "series": ["Guests on N's site in Ta3N5 (Cmcm)", "Se on N's site in different crystals"], "results": {"r²SCAN": {"method": {"name": "r²SCAN supercell at one k-point, searched from several starting structures in PBEsol, corrected for its size, and set against HSE06's band edges, with the energies of the states that are stable or nearly so from a larger supercell of 160 atoms", "program": "VASP 6.6.1 for the supercells and the alignment of the band edges, and our DFT code for the host's permittivities, gap in HSE06 and competing phases, with our own scripts for the search, the relaxations and the size correction", "known_error": "As it's run here, 16 levels of single donors were 0.12 eV from measured ones on average, or 39% of their mean depth. It gave no value for 4 more, which may be the harder ones. The tests of the method as it's run here weren't blind: the calculation, and our rules for which values count, were refined after results on those cases had been seen, though nothing was fitted to them. With earlier builds and no larger supercell, a blind test missed our pass mark on 20 donors, whose depths were 0.15 eV from measured ones on average (75% of the mean depth). Formation energies were checked only for 8 interstitial 3d metals in Si, and were 0.43 eV (16%) from measured ones on average, and mostly too low.", "formation_energies": "They are VASP's, all lowered by 0.17 eV, which is our DFT code's difference from it on single points at a charge of +1, each with its own elements. That is because VASP's PAW files here are lighter."}, "values": {"host_band_gap_in_HSE06_eV": 2.27, "stable_charges": [5, 3, 1, 0], "further_charges_may_be_stable": true, "transition_levels": [{"charges": "+5/+3", "above_valence_band_eV": 0.6, "below_conduction_band_eV": 1.67}, {"charges": "+3/+1", "above_valence_band_eV": 0.98, "below_conduction_band_eV": 1.29}, {"charges": "+1/0", "rests_on": "a hydrogen-like model with r²SCAN's band mass", "above_valence_band_eV": 2.27, "below_conduction_band_eV": 0.0, "kind": "shallow donor"}], "formation_energy_with_fermi_level_at_valence_band_top_eV": {"+5": -2.77, "+4": -1.68, "+3": -1.57, "+2": -0.22, "+1": 0.4, "0": 2.67}, "formation_energy_with_fermi_level_in_mid_gap_eV": 1.54, "growth_for_these_energies": {"chemical_potentials_from_elements_at_0_K_eV": {"Se": -0.68, "N": -1.02}, "in_equilibrium_with": ["solid TaNSe from our own calculations", "solid TaN from the Materials Project"]}}, "bader_charges": {"method": "Bader's partition of r²SCAN's density in our DFT code, on VASP's structures and spins, in units of e. They are usually much smaller than formal charges.", "by_the_cell's_charge": {"+5": {"guest": 0.63, "atom_that_it_replaces": -1.56, "nearest_neighbours": [{"element": "N", "count": 2, "mean_charge": -1.48, "in_the_perfect_crystal": -1.61}]}, "+3": {"guest": -0.15, "atom_that_it_replaces": -1.56, "nearest_neighbours": [{"element": "N", "count": 1, "in_the_perfect_crystal": -1.56}]}, "+1": {"guest": -0.88, "atom_that_it_replaces": -1.56, "nearest_neighbours": [{"element": "Ta", "count": 3, "mean_charge": 2.59, "in_the_perfect_crystal": 2.71}, {"element": "N", "count": 4, "mean_charge": -1.63, "in_the_perfect_crystal": -1.64}]}}}, "second_code": {"method": "Our DFT code repeated the stable states in r²SCAN as single points on VASP's structures and spins, with its own PAW files and its own energies of the elements. It then searched each for a lower electronic state, with the spin free and the atoms held. The structures, the band edges, any change in a larger supercell and any hydrogen-like estimate are taken from the first calculation, so those aren't checked.", "levels_above_valence_band": {"(+5/+3)": {"VASP_eV": 0.6, "dft_eV": 0.62, "difference_as_percent_of_the_gap": 0.8}, "(+3/+1)": {"VASP_eV": 0.98, "dft_eV": 1.0, "difference_as_percent_of_the_gap": 0.8}}, "formation_energy_from_the_elements_in_mid_gap": {"VASP_eV": 2.05, "dft_eV": 1.88, "difference_as_percent": -8.3}, "search_by_charge": {"+5": "It found no state more than 0.05 eV lower.", "+3": "It found no state more than 0.05 eV lower.", "+1": "It found no state more than 0.05 eV lower."}}, "g0w0": {"method": "Our DFT code ran G₀W₀ from r²SCAN, without spin–orbit coupling, on the host's own cell, with a k-mesh of 4×4×2, and on the defect's closed shells, with the supercell's 80 sites and one k-point. A closed shell's quasiparticle gives the level with the atoms held, and our own code corrects that for the cell's size, taking its charge as a point. VASP's energy of the relaxation that follows is added where an electron leaves, and subtracted where one arrives. A level that takes several electrons at once is the mean of its steps. These levels weren't converged in the cell's size or checked against measurements, and a d or f level can depend strongly on the functional from which G₀W₀ starts.", "host's_gap_eV": 2.08, "levels": {"(+3/+1)": {"r²SCAN's_level_as_percent_of_HSE06's_gap": 43, "no_value_in_G₀W₀": "Some of the charge went to a band."}}}}, "HSE06": {"method": {"name": "HSE06 supercell at one k-point, with the atoms relaxed from where r²SCAN left them after a search in PBEsol, and corrected for its size, with r²SCAN's changes of energy in a larger supercell of 160 atoms", "program": "Our DFT code, after the semilocal runs in VASP 6.6.1, with our own scripts for the search, the relaxations and the size correction", "known_error": "As it's run here, 19 levels of single donors were 0.10 eV from measured ones on average, or 32% of their mean depth. It gave no value for 1 more, which may be the harder ones. The tests of the method as it's run here weren't blind: the calculation, and our rules for which values count, were refined after results on those cases had been seen, though nothing was fitted to them. With an earlier build of VASP, no larger supercell and the atoms held, a blind test missed our pass mark on 20 donors, whose depths were 0.13 eV from measured ones on average (59% of the mean depth)."}, "values": {"host_band_gap_eV": 2.27, "stable_charges": [5, 3, 1, 0], "further_charges_may_be_stable": true, "transition_levels": [{"charges": "+5/+3", "above_valence_band_eV": 0.69, "below_conduction_band_eV": 1.58}, {"charges": "+3/+1", "above_valence_band_eV": 1.06, "below_conduction_band_eV": 1.21}, {"charges": "+1/0", "rests_on": "a hydrogen-like model with r²SCAN's band mass", "above_valence_band_eV": 2.27, "below_conduction_band_eV": 0.0, "kind": "shallow donor"}]}}, "DD-RSH-CAM": {"method": {"name": "DD-RSH-CAM supercell at one k-point, with the atoms relaxed from where r²SCAN left them after a search in PBEsol, and corrected for its size, with r²SCAN's changes of energy in a larger supercell of 160 atoms", "program": "Our DFT code, after the semilocal runs in VASP 6.6.1, with our own scripts for the search, the relaxations and the size correction", "known_error": "As it's run here, 20 levels of single donors were 0.15 eV from measured ones on average, or 50% of their mean depth, and mostly too deep. The tests of the method as it's run here weren't blind: the calculation, and our rules for which values count, were refined after results on those cases had been seen, though nothing was fitted to them. With an earlier build of VASP, no larger supercell and the atoms held, a blind test missed our pass mark on 17 donors, whose depths were 0.19 eV from measured ones on average (79% of the mean depth)."}, "values": {"host_band_gap_eV": 2.31, "stable_charges": [5, 3, 1, 0], "further_charges_may_be_stable": true, "transition_levels": [{"charges": "+5/+3", "above_valence_band_eV": 0.77, "below_conduction_band_eV": 1.54}, {"charges": "+3/+1", "above_valence_band_eV": 1.12, "below_conduction_band_eV": 1.19}, {"charges": "+1/0", "rests_on": "a hydrogen-like model with r²SCAN's band mass", "above_valence_band_eV": 2.31, "below_conduction_band_eV": 0.0, "kind": "shallow donor"}]}}}, "formation_energy_from_the_elements_in_mid_gap": {"about": "The guest comes from its element at 0 K, and any atom that it replaces returns to its own, so no compound limits their chemical potentials. The Fermi level is in the middle of HSE06's gap, and each method has its own lowest charge there. The elements have r²SCAN's structures and magnetic orders in each method, but for weak moments and moves worth under 0.05 eV, and any change that r²SCAN found in a larger supercell is added in each. Unless it's noted otherwise, the r²SCAN and rev-vdW-DF2 values are VASP's, shifted by our DFT code's difference from it on single points in r²SCAN. The HSE06 value comes from the same code and supercells as its levels, with no dispersion forces. The rev-vdW-DF2 value comes from single points in VASP on r²SCAN's structures and spins, at each charge within 0.5 eV of the lowest in r²SCAN. HSE06's and rev-vdW-DF2's formation energies haven't been checked against measurements.", "r²SCAN": {"program": "VASP, shifted towards our DFT code", "charge": 1, "energy_eV": 1.88}, "HSE06": {"program": "our DFT code", "charge": 1, "energy_eV": 1.59, "by_charge_with_fermi_level_at_valence_band_top_eV": {"+5": -3.05, "+3": -1.67, "+1": 0.46}}, "rev-vdW-DF2": {"program": "VASP, shifted towards our DFT code", "charge": 1, "energy_eV": 1.88}, "agreement": {"on_the_sign": "they agree", "spread_eV": 0.29, "spread_as_percent_of_the_mean_size": 16}}, "explaining_quantities": {"about": "These are for the first supercell, and the charges that came out stable, except those whose energy is only an estimate. Each functional relaxes from the last one's structure, and stops once it's predicted to gain under 8 meV more (16 in r²SCAN, after its first step), so distances may be a few hundredths of an Å off its own minimum, or still the last one's. One k-point can split bonds that should be equal, by as much as 6% for a soft centre in a narrow gap, and so a splitting of that size doesn't show a real distortion. A guest's move off its site may be false too. Orbitals are Kohn–Sham ones at the supercell's one k-point, which misses the band edges, and count from that functional's own valence-band top with no correction for the cell's charge, so they aren't transition levels. The nearest atoms needn't all be bonded.", "host_band_edges_on_r²SCAN's_structure_with_the_mean_potentials_aligned": {"r²SCAN": {"valence_band_top_eV": 0.0, "conduction_band_bottom_eV": 1.58}, "HSE06": {"valence_band_top_eV": -0.42, "conduction_band_bottom_eV": 1.85}}, "host_static_permittivity_in_r²SCAN_principal_values": [33.6, 38.1, 57.0], "r²SCAN": {"moments_and_shares": "within VASP's atomic spheres", "nearest_atoms_of_the_replaced_atom_Å": {"Ta": [2.04, 2.05]}, "by_charge": {"+5": {"nearest_atoms_Å": {"Ta": [2.82]}, "guest_off_its_site_Å": 2.04, "largest_move_of_a_host_atom_Å": 0.41, "the_cell's_moment_μB": 0, "highest_filled_orbital": {"eV": -0.17, "percent_on_the_guest": 18}, "lowest_empty_orbital": {"percent_on_the_guest": 8}}, "+3": {"nearest_atoms_Å": {"Ta": [2.48, 2.68]}, "guest_off_its_site_Å": 1.5, "largest_move_of_a_host_atom_Å": 0.33, "the_cell's_moment_μB": 0, "highest_filled_orbital": {"eV": -0.17, "percent_on_the_guest": 14}, "lowest_empty_orbital": {"eV": 1.87, "percent_on_the_guest": 12}}, "+1": {"nearest_atoms_Å": {"Ta": [2.43, 2.47, 2.57], "N": [2.76, 2.78, 2.94, 2.95, 2.97, 2.99, 3.0]}, "guest_off_its_site_Å": 0.98, "largest_move_of_a_host_atom_Å": 0.33, "the_cell's_moment_μB": 0, "highest_filled_orbital": {"eV": -0.01, "percent_on_the_guest": 26}, "lowest_empty_orbital": {"percent_on_the_guest": 0}}}}, "HSE06": {"moments_and_shares": "Hirshfeld's and Voronoi's, in our DFT code", "nearest_atoms_of_the_replaced_atom_Å": {"Ta": [2.04, 2.04]}, "by_charge": {"+5": {"nearest_atoms_Å": {"N": [1.92], "Ta": [2.82]}, "guest_off_its_site_Å": 2.06, "largest_move_of_a_host_atom_Å": 0.42, "the_cell's_moment_μB": 0, "highest_filled_orbital": {"eV": -0.11, "percent_on_the_guest": 24}, "lowest_empty_orbital": {"eV": 2.6, "percent_on_the_guest": 6}}, "+3": {"nearest_atoms_Å": {"Ta": [2.48, 2.71]}, "guest_off_its_site_Å": 1.53, "largest_move_of_a_host_atom_Å": 0.34, "the_cell's_moment_μB": 0, "highest_filled_orbital": {"eV": -0.1, "percent_on_the_guest": 20}, "lowest_empty_orbital": {"eV": 2.67, "percent_on_the_guest": 6}}, "+1": {"nearest_atoms_Å": {"Ta": [2.46, 2.48, 2.58], "N": [2.77, 2.79, 2.94, 2.94, 2.96, 2.99, 3.0]}, "guest_off_its_site_Å": 0.99, "largest_move_of_a_host_atom_Å": 0.34, "the_cell's_moment_μB": 0, "highest_filled_orbital": {"eV": 0.08, "percent_on_the_guest": 32}, "lowest_empty_orbital": {"eV": 2.71, "percent_on_the_guest": 1}}}}, "DD-RSH-CAM": {"moments_and_shares": "Hirshfeld's and Voronoi's, in our DFT code", "nearest_atoms_of_the_replaced_atom_Å": {"Ta": [2.04, 2.04]}, "by_charge": {"+5": {"nearest_atoms_Å": {"N": [1.92], "Ta": [2.83]}, "guest_off_its_site_Å": 2.06, "largest_move_of_a_host_atom_Å": 0.42, "the_cell's_moment_μB": 0, "highest_filled_orbital": {"eV": -0.07, "percent_on_the_guest": 26}, "lowest_empty_orbital": {"eV": 2.64, "percent_on_the_guest": 6}}, "+3": {"nearest_atoms_Å": {"Ta": [2.49, 2.72]}, "guest_off_its_site_Å": 1.54, "largest_move_of_a_host_atom_Å": 0.34, "the_cell's_moment_μB": 0, "highest_filled_orbital": {"eV": -0.07, "percent_on_the_guest": 22}, "lowest_empty_orbital": {"eV": 2.7, "percent_on_the_guest": 5}}, "+1": {"nearest_atoms_Å": {"Ta": [2.46, 2.48, 2.59], "N": [2.77, 2.79, 2.94, 2.95, 2.97, 2.99, 2.99]}, "guest_off_its_site_Å": 1.0, "largest_move_of_a_host_atom_Å": 0.34, "the_cell's_moment_μB": 0, "highest_filled_orbital": {"eV": 0.11, "percent_on_the_guest": 34}, "lowest_empty_orbital": {"eV": 2.75, "percent_on_the_guest": 1}}}}}, "structure": {"host": {"relaxed_in": "r²SCAN", "relaxed_by": "our DFT code", "cell": {"a": 3.872, "b": 10.262, "c": 10.298}, "sites": [["Ta", "4c", 0, 0.1966, 0.25], ["Ta", "8f", 0, 0.1334, 0.56], ["N", "4c", 0, 0.763, 0.25], ["N", "8f", 0, 0.047, 0.1187], ["N", "8f", 0, 0.3079, 0.0741]], "starting_structure": "a measured one from the Crystallography Open Database"}, "defect_in_r²SCAN": {"supercell_vectors_Å": [[0.0, -10.262, 0.0], [0.0, 0.0, 10.298], [-9.681, -5.131, 0.0]], "the_16_nearest_atoms_from_the_guest_by_charge_Å": {"+5": [["N", 1.62, 0.61, -0.63], ["N", 0.11, -1.68, -0.97], ["Ta", -1.94, -1.52, -1.37], ["N", -1.9, 0.64, 2.03], ["Ta", 2.18, -1.34, -1.31], ["N", 0.1, 2.86, 0.79], ["N", -1.84, -2.26, 0.73], ["N", 2.1, 0.63, 2.09], ["Ta", -1.88, 2.3, 0.97], ["Ta", 0.11, -3.03, 0.82], ["Ta", 2.07, 2.22, 0.85], ["N", 2.03, -2.32, 0.75], ["N", 0.08, -1.87, 2.6], ["N", 0.09, 2.15, -2.62], ["N", -1.9, -0.3, -2.9], ["Ta", -1.85, -1.25, 2.69]], "+3": [["N", -1.15, 0.4, 1.57], ["Ta", -1.09, 2.18, 0.5], ["Ta", -1.09, -1.79, -1.67], ["N", 0.91, -2.14, -1.48], ["N", -1.08, -2.7, 0.36], ["N", 0.89, 2.81, 0.41], ["N", 2.79, 0.37, -0.98], ["Ta", -1.07, -1.56, 2.35], ["N", 0.85, -2.07, 2.18], ["N", 2.8, 0.39, 1.72], ["N", -1.07, 2.85, -1.48], ["Ta", 0.88, -3.29, 0.36], ["Ta", 2.81, 1.95, 0.39], ["N", -1.09, -0.56, -3.25], ["Ta", -1.07, 1.37, -3.05], ["Ta", 2.82, -1.49, -1.59]], "+1": [["Ta", -0.98, -2.02, -0.95], ["Ta", -0.98, 1.85, 1.3], ["Ta", -0.91, 1.03, -2.17], ["N", -1.11, 0.2, 2.52], ["N", 1.06, -2.47, -0.74], ["N", 1.02, 2.5, 1.18], ["N", -0.95, 2.72, -0.67], ["N", -1.08, -0.87, -2.63], ["N", 1.04, 1.63, -2.28], ["N", 2.99, 0.12, -0.24], ["N", -0.95, -2.86, 1.1], ["Ta", 2.96, -1.75, -0.84], ["Ta", 2.93, 1.69, 1.14], ["Ta", 0.99, 3.39, -0.83], ["Ta", -0.95, -1.69, 3.07], ["Ta", 2.94, 1.0, -2.07]]}}}, "notes": {"on all the methods": ["Charges from +5 to −1 were calculated, in a supercell of 80 atoms whose images lie 10.3 Å apart. There, at one mean-value k-point, away from Γ, VASP relaxed 139 defect structures with PBEsol, and then, with r²SCAN, the best at each charge that the defect held. A relaxation stops, often at its first step in the second functional, once it is predicted to gain under 4 meV more in the first or 8 meV in the second (16 after its first step), and that gain is counted. One that runs out of steps may have up to 50 meV left. The size correction (after Kumagai and Oba) uses a static permittivity of 34 to 57 by axis. Of the structures in PBEsol, 44 began from random distortions on the reported site, at charges of +5, +4, +3, +2 and +1. Where PBEsol left other forms near the best there, the lowest few were relaxed in r²SCAN too. Last, eight in PBEsol began from the best structure of a nearby charge. That stage found no clearly lower state that is counted. Each of three sites of N had its own search through the charges. The numbers here are for the site N2, on which the defect costs least in r²SCAN, to within 0.05 eV, at a charge of +1.", "The levels on the other sites are only for information, and are from r²SCAN's energies in the first supercell, counted from HSE06's valence-band top. On N1 it costs 1.04 eV more in mid-gap, and has (+1/0) shallow, under 0.01 eV from the conduction-band bottom by a hydrogen-like model. On N3 it costs 0.95 eV more in mid-gap, and has (+5/+1) at 1.15 eV; (+1/−1) at 2.03 eV.", "No charge more positive than +5 was calculated, though it may reach one, so a level may be missing, and the formation energy too high.", "At a charge of +5 it has moved so far that it is really an interstitial beside a vacancy.", "Only the nearest neighbours are listed, so longer bonds may be left out.", "An element's sites are numbered in the order in which the structure lists them.", "Every value leaves out spin–orbit coupling, which in r²SCAN hardly changes the host's gap.", "The host was relaxed with its symmetry kept. On a coarser k-mesh that both codes took, VASP's gap with the supercell's PAW files differs from our DFT code's in HSE06 by −0.074 eV (−3.2%), and in DD-RSH-CAM by −0.147 eV (−6.4%). The conduction-band bottom is set by our DFT code's gap, so depths below it from VASP's cells would change by as much against VASP's own.", "DD-RSH-CAM's share of exact exchange comes from the electronic permittivity in r²SCAN, and wasn't made self-consistent. Fitted to the screening in the random-phase approximation on r²SCAN's bands, its inverse range is 1.43 Å⁻¹.", "The search can still miss a lower structure. In 91 settled defects of a random sample, twelve further random starting structures at each charge that they held lowered the least energy at some Fermi level by over 0.1 eV in 11, in r²SCAN's first supercell. The median of those falls was 0.4 eV (17% of the gap), and the largest 1.9 eV. Counting unstable charges too, 27 of 424 states fell by over 0.1 eV. This record's values include no such further random structures.", "To scale any error here, 0.1 eV is 4.4% of this crystal's gap in HSE06. The tests and other runs of ours that the methods' notes cite mostly used earlier builds of the programs."], "on r²SCAN": ["Aligned by the mean electrostatic potential, HSE06's valence-band top lies 0.42 eV below r²SCAN's, and its conduction-band bottom 0.26 eV above r²SCAN's, whose gap is 1.58 eV with the supercell's settings. Unless it is said below, a deep level stays put while those edges move, so its depth changes by that edge's shift.", "With r²SCAN, VASP also relaxed the states that are stable or nearly so in a larger supercell, of 160 atoms whose images lie 12.9 Å apart, and corrected them likewise. That changed their energies by +0.04 eV at +5, +0.02 eV at +4, −0.25 eV at +3, −0.11 eV at +2 and −0.07 eV at +1. The results include those changes, while the structures and the relaxation that follows a capture are the first cell's. Any other charge takes the change of the nearest one that was repeated. Counting from the valence-band top, the first cell alone gave (+5/+3) at 0.75 eV; (+3/+1) at 0.89 eV; (+1/0) shallow, under 0.01 eV from the conduction-band bottom by a hydrogen-like model. A still larger cell might move (+5/+3) by up to as much again, either way.", "The level (+5/+3) takes more than one electron at once (negative U), and there the charge +4 lies 0.49 eV higher. The level (+3/+1) takes more than one electron at once (negative U), and there the charge +2 lies 0.36 eV higher. The level (+1/0) is shallow: no deeper state of its electron was found by a search that began in PBEsol, and a hydrogen-like model with a calculated band mass of 0.46 free-electron masses binds it by under 0.01 eV.", "By these energies the crystal can't form from N₂ at 1000 K and 1 bar (−1.03 eV for N), so the growth that needs the least of that gas is taken, whether or not it is the best.", "At a charge of +5 the defect can capture an electron from the conduction-band bottom, which frees 1.18 eV. Its luminescence isn't settled, since with the atoms held the charge of +4 didn't stay on the defect, so these numbers are only for information. The atoms then move, by 4.2 amu^½ Å in mass-weighted distance, and give 0.96 eV to phonons, so the emission peaks at 0.22 eV. Of that relaxation, 0.10 eV is the correction for the cell's size, mostly for the ions' polarisation beyond it. The motion and its forces are only those within the cell. By the forces that set off that motion, the phonons' mean energy is 19 meV, and so the Huang–Rhys factor is 49. That makes the band 0.32 eV wide at half its height in the cold, and 0.54 eV at 300 K. The two states' parabolas cross 0.01 eV up, which is the classical barrier to capture without light. Any error in HSE06's gap passes into these energies. This capture is at the level (+5/+4), 1.09 eV above the valence-band top and 1.18 eV below the conduction-band bottom. That isn't among the levels above, since the state at a charge of +4 misses being stable by 0.49 eV where it comes nearest.", "At a charge of +5 the correction for the cell's size is 1.4 eV. It takes the charge as a point, and hasn't been tested here at so high a charge, so what rests on that state is less sure than usual. At a charge of −1 the extra electrons spread widely from each of the search's usual starting structures that settled in PBEsol, whose conduction band lies too low. So four distorted starting structures were relaxed again at a k-point where that band lies 0.11 eV higher. None gave a settled structure with those electrons localised in the gap. A DX centre isn't ruled out.", "With the Fermi level less than 0.55 eV above the valence-band top its energy is below zero, so it would form until it had pushed the Fermi level back.", "The chemical potentials rest on energies at 0 K in r²SCAN, by our DFT code, of the elements, the host and any competing phases, each relaxed within its symmetry and searched for lower magnetic states in small cells. Those phases were picked from lists of known and predicted crystals by earlier calculations and learned potentials' estimates, so one may have been missed. Unmeasured cells that seem to be only the host with a little of the guest weren't counted.", "The potentials depend on a compound of which our lists have no measured structure. If it isn't really so stable, the defect would usually cost less."], "on HSE06": ["Our DFT code then relaxed the perfect cell and six of the defect's structures in HSE06, on the same lattice. The perfect cell's atoms moved by up to 0.01 Å, which gained 0.03 eV, and the defect's structures were given the same moves beforehand. The valence-band top and the gap of 2.27 eV are HSE06's by our DFT code for the crystal's own cell, whose atoms were relaxed likewise, but on a k-mesh and with its symmetry kept. That hardly changed the gap.", "At each structure's end our DFT code searched for a lower electronic state, with the net spin free. The atoms were held in that search, so it can miss a state that is lower only once they have moved. For the states that count it found none more than 0.03 eV lower.", "With r²SCAN, VASP also relaxed the states that are stable or nearly so in a larger supercell, of 160 atoms whose images lie 12.9 Å apart, and corrected them likewise. That changed their energies by +0.04 eV at +5, +0.02 eV at +4, −0.25 eV at +3, −0.11 eV at +2 and −0.07 eV at +1. HSE06 wasn't run in that cell, and its energies at those charges are given the same changes. A still larger cell might move a level by up to as much again, either way. Any other charge takes the change of the nearest one that was repeated.", "As the Fermi level rises through the gap, the defect's charge goes from +5 to +3, then +1, then 0. (+5/+3) lies 0.69 eV above the valence-band top and 1.58 eV below the conduction-band bottom. It takes more than one electron at once (negative U), and there the charge +4 lies 0.58 eV higher. (+3/+1) lies 1.06 eV above the valence-band top and 1.21 eV below the conduction-band bottom. It takes more than one electron at once (negative U), and there the charge +2 lies 0.45 eV higher. (+1/0) is shallow: no deeper state of its electron was found, and a hydrogen-like model with a calculated band mass of 0.46 free-electron masses binds it by under 0.01 eV. No negative state was found to be stable in the gap.", "Counting from the valence-band top, the study from r²SCAN's energies, in the same gap, has (+5/+3) at 0.60 eV; (+3/+1) at 0.99 eV; (+1/0) shallow, under 0.01 eV from the conduction-band bottom by a hydrogen-like model.", "In HSE06 some of the charge is in a band at a charge of 0, so that state is left out.", "The defect's own relaxation in HSE06 gained 0.03 eV at +5, 0.03 eV at +4, 0.03 eV at +3, 0.02 eV at +2 and 0.01 eV at +1.", "The following capture's numbers are only for information, and aren't settled, since one of its two states isn't counted as stable. At a charge of +2 the defect can capture a hole from the valence-band top, which frees 1.52 eV. Of that relaxation, 0.12 eV is the correction for the cell's size, mostly for the ions' polarisation beyond it. The motion and its forces are only those within the cell. By the forces that set off that motion, the phonons' mean energy is 30 meV, and so the Huang–Rhys factor is 48. That makes the band 0.49 eV wide at half its height in the cold, and 0.68 eV at 300 K. The two states' parabolas cross 0.00 eV up, which is the classical barrier to capture without light. Any error in HSE06's gap passes into these energies. This capture is at the level (+3/+2), 1.52 eV above the valence-band top and 0.75 eV below the conduction-band bottom. That isn't among the levels above, since the state at a charge of +2 misses being stable by 0.45 eV where it comes nearest.", "At a charge of +5 the correction for the cell's size is 0.6 eV. It takes the charge as a point, and hasn't been tested here at so high a charge, so what rests on that state is less sure than usual. At a charge of −1 the extra electrons spread widely from each of the search's usual starting structures that settled in PBEsol, whose conduction band lies too low. So four distorted starting structures were relaxed again at a k-point where that band lies 0.11 eV higher. None gave a settled structure with those electrons localised in the gap. A DX centre isn't ruled out.", "These further numbers aren't settled. A state at a charge of 0 isn't counted, since some of the charge is in a band. If it is counted, then by HSE06's own states, at +5, +4, +3, +2, +1 and 0, (+1/0) lies 0.24 eV inside the conduction band. The energy of so spread an electron depends on the cell. At its one k-point, the perfect crystal's lowest empty level lies 0.55 eV above the conduction-band bottom, and the electron gains up to 0.13 eV by exchange with itself.", "A shallow level's depth isn't the hybrid's own, since the model takes the mass and permittivity that the study in r²SCAN used."], "on DD-RSH-CAM": ["Our DFT code then relaxed the perfect cell and six of the defect's structures in DD-RSH-CAM, on the same lattice. The perfect cell's atoms moved by up to 0.01 Å, which gained 0.04 eV, and the defect's structures were given the same moves beforehand. The valence-band top and the gap of 2.31 eV are DD-RSH-CAM's by our DFT code for the crystal's own cell, whose atoms were relaxed likewise, but on a k-mesh and with its symmetry kept. That widened the gap by 0.01 eV. DD-RSH-CAM's share of exact exchange falls from 100% at short range to 11% at long range, which is the inverse of the crystal's electronic permittivity, and is half way between at 0.3 Å. Where a band edge is made of d levels whose shell isn't full, DD-RSH-CAM's gap can be far too wide: by 1 to 3 eV in the monoxides from MnO to NiO (Liu et al., 2020, J. Phys.: Condens. Matter 32, 015502). In our tests it is 0.7 eV too wide in TiO₂, whose shell is empty, and in LiCoO₂, whose cobalt has no moment, it is 6.5 eV where HSE06 gives 4.2.", "At each structure's end our DFT code searched for a lower electronic state, with the net spin free. The atoms were held in that search, so it can miss a state that is lower only once they have moved. For the states that count it found none more than 0.03 eV lower.", "With r²SCAN, VASP also relaxed the states that are stable or nearly so in a larger supercell, of 160 atoms whose images lie 12.9 Å apart, and corrected them likewise. That changed their energies by +0.04 eV at +5, +0.02 eV at +4, −0.25 eV at +3, −0.11 eV at +2 and −0.07 eV at +1. DD-RSH-CAM wasn't run in that cell, and its energies at those charges are given the same changes. A still larger cell might move a level by up to as much again, either way. Any other charge takes the change of the nearest one that was repeated.", "As the Fermi level rises through the gap, the defect's charge goes from +5 to +3, then +1, then 0. (+5/+3) lies 0.77 eV above the valence-band top and 1.54 eV below the conduction-band bottom. It takes more than one electron at once (negative U), and there the charge +4 lies 0.57 eV higher. (+3/+1) lies 1.12 eV above the valence-band top and 1.19 eV below the conduction-band bottom. It takes more than one electron at once (negative U), and there the charge +2 lies 0.45 eV higher. (+1/0) is shallow: no deeper state of its electron was found, and a hydrogen-like model with a calculated band mass of 0.46 free-electron masses binds it by under 0.01 eV. No negative state was found to be stable in the gap.", "Counting from the valence-band top, the study from r²SCAN's energies, in HSE06's gap of 2.3 eV, has (+5/+3) at 0.60 eV; (+3/+1) at 0.99 eV; (+1/0) shallow, under 0.01 eV from the conduction-band bottom by a hydrogen-like model. That puts (+5/+3) 1.67 eV and (+3/+1) 1.29 eV below HSE06's conduction-band bottom.", "At a charge of +1, it has 3 Ta at 2.46 to 2.59 Å and 7 N at 2.77 to 2.99 Å, where N had 3 Ta at 1.94 to 2.05 Å and 4 N at 2.61 to 3.15 Å, and lies 1.0 Å off the site.", "In DD-RSH-CAM some of the charge is in a band at a charge of 0, so that state is left out.", "The defect's own relaxation in DD-RSH-CAM gained 0.03 eV at +5, 0.03 eV at +4, 0.03 eV at +3, 0.03 eV at +2 and 0.02 eV at +1.", "The following capture's numbers are only for information, and aren't settled, since one of its two states isn't counted as stable. At a charge of +2 the defect can capture a hole from the valence-band top, which frees 1.57 eV. Of that relaxation, 0.11 eV is the correction for the cell's size, mostly for the ions' polarisation beyond it. The motion and its forces are only those within the cell. By the forces that set off that motion, the phonons' mean energy is 29 meV, and so the Huang–Rhys factor is 49. That makes the band 0.48 eV wide at half its height in the cold, and 0.67 eV at 300 K. The two states' parabolas cross 0.00 eV up, which is the classical barrier to capture without light. Any error in DD-RSH-CAM's gap passes into these energies. This capture is at the level (+3/+2), 1.57 eV above the valence-band top and 0.74 eV below the conduction-band bottom. That isn't among the levels above, since the state at a charge of +2 misses being stable by 0.45 eV where it comes nearest. In that state, with one unpaired electron and 46% of the atoms' spin on one Se, it has 3 Ta at 2.49 to 2.93 Å and 4 N at 2.51 to 2.93 Å, where N had 3 Ta at 1.94 to 2.05 Å, and lies 1.2 Å off the site.", "At a charge of +5 the correction for the cell's size is 0.6 eV. It takes the charge as a point, and hasn't been tested here at so high a charge, so what rests on that state is less sure than usual. At a charge of −1 the extra electrons spread widely from each of the search's usual starting structures that settled in PBEsol, whose conduction band lies too low. So four distorted starting structures were relaxed again at a k-point where that band lies 0.11 eV higher. None gave a settled structure with those electrons localised in the gap. A DX centre isn't ruled out.", "These further numbers aren't settled. A state at a charge of 0 isn't counted, since some of the charge is in a band. If it is counted, then by DD-RSH-CAM's own states, at +5, +4, +3, +2, +1 and 0, (+1/0) lies 0.17 eV inside the conduction band. The energy of so spread an electron depends on the cell. At its one k-point, the perfect crystal's lowest empty level lies 0.55 eV above the conduction-band bottom, and the electron gains up to 0.19 eV by exchange with itself.", "A shallow level's depth isn't the hybrid's own, since the model takes the mass and permittivity that the study in r²SCAN used."]}, "run_times": ["HSE06 single point, with a search for lower states, in our DFT code, 2 runs (80 atoms): 380 to 618 s each on 8 vCPUs (AMD EPYC).", "HSE06 relaxation, with a search for lower states, in our DFT code, 7 runs (80 atoms): 414 to 4,765 s each on 8 vCPUs (AMD EPYC, Intel Xeon).", "HSE06 band edges of the host in our DFT code (16 atoms): 33 s on 16 vCPUs (AMD EPYC).", "HSE06 relaxation of the host's own cell in our DFT code (16 atoms): 104 s on 8 vCPUs (AMD EPYC).", "HSE06 band edges of the host in our DFT code (16 atoms): 78 s on 8 vCPUs (AMD EPYC).", "DD-RSH-CAM single point, with a search for lower states, in our DFT code, 2 runs (80 atoms): 721 to 937 s each on 8 vCPUs (AMD EPYC).", "DD-RSH-CAM relaxation, with a search for lower states, in our DFT code, 7 runs (80 atoms): 778 to 6,275 s each on 8 vCPUs (AMD EPYC, Intel Xeon).", "DD-RSH-CAM band edges of the host in our DFT code (16 atoms): 43 s on 16 vCPUs (AMD EPYC).", "DD-RSH-CAM relaxation of the host's own cell in our DFT code (16 atoms): 138 s on 8 vCPUs (AMD EPYC).", "DD-RSH-CAM band edges of the host in our DFT code (16 atoms): 245 s on 8 vCPUs (Intel Xeon).", "HSE06 single point of a reference in our DFT code, 2 runs (2 to 3 atoms): 8 to 26 s each on 8 vCPUs (AMD EPYC).", "r²SCAN single point, with a search for lower states, in our DFT code, 4 runs (80 atoms): 58 to 105 s each on 8 vCPUs (AMD EPYC, Intel Xeon).", "r²SCAN single point of a reference in our DFT code, 2 runs (2 to 3 atoms): 3 to 4 s each on 8 vCPUs (AMD EPYC).", "G₀W₀ of the host in our DFT code (16 atoms): 69 s on 16 vCPUs (Intel Xeon).", "G₀W₀ of a doped supercell in our DFT code, 2 runs (80 atoms): 95 to 198 s each on 16 vCPUs (AMD EPYC, Intel Xeon)."]}